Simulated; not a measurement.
{"material": "amorphous Hf₉₅La₅ oxide", "family": "amorphous high-κ oxides", "design": {"base": "Hf", "second": "La", "second_percent": 5, "third": null, "third_percent": 0, "fourth": null, "fourth_percent": 0, "nitrogen": 0}, "nominal_atomic_percent": {"Hf": 31.93, "La": 1.68, "O": 66.39}, "method": "One cell of this glass, which learned potentials quenched from the melt and DFT then relaxed. One cell's values scatter about the glass's. Springs kept the hot anions from pairing. So fast a quench leaves more disorder than a real glass has, and the composition may really crystallise or unmix. VASP then calculated the cells in r²SCAN+rVV10 at one k-point, without spin. A cell counts as relaxed if no force is over 0.15 eV/Å. A learned potential proposes how the ions follow a strain or a field, and directions in which it slides are pinned. That can leave one cell's modulus a fifth too high. The moduli are Voigt's averages, an upper bound. Neighbours are counted within 1.32 times the cation's usual distance to its three nearest anions, and their means are over the cations. The mean bond length averages each kind of bond's median. The formation energy is from the elements' crystals and molecules, whose runs had their own cutoff and k-meshes, with no correction. The electrons' responses are plain r²SCAN's. The spectrum is of independent electrons on a finer mesh, with the empty bands raised by HSE06's shift. Tauc's line is fitted where α is 30,000 to 200,000 per cm, and no gap is given where it ends well below the cells' lowest transitions. The index is at 633 nm, from ε∞ in a finite field, with that spectrum's dispersion.", "check_against_measurements": {"summary": "Against measurements on dense films and bulk glasses of oxides and oxynitrides, this method's mean error, and its root-mean-square error in a change, were: density 1% low and 5% (45 cases); Young's modulus 18% low and 21% (29 cases); index 1% high and 3% (34 cases); dielectric constant κ 3% low and 37% (76 cases); Tauc gap 13% low and 23% (31 cases, and 1 with no value). Over amorphous materials of all sorts, they were 1% high and 2% for 50 bond lengths, and 1% high and 13% for 53 coordination numbers. No formation energy or thermal conductivity was compared.", "properties": {"density": {"bar": "met", "least_change_taken_as_resolved": "12%"}, "Young's modulus": {"bar": "missed, with an error in a change of 21% (23% among films), against a bar of 11% and 64% for predicting no change", "least_change_taken_as_resolved": "26%"}, "refractive index": {"bar": "missed, with an error in a change of 4.1% among films, against a bar of 3.5% and 19% for predicting no change", "least_change_taken_as_resolved": "7%"}, "dielectric constant κ": {"bar": "missed, with an error in a change of 37% (45% among films), against a bar of 15% and 90% for predicting no change", "least_change_taken_as_resolved": "57%"}, "Tauc gap": {"bar": "missed, with an error in a change of 23%, against a bar of 9% and 39% for predicting no change", "least_change_taken_as_resolved": "26%"}, "mean bond length": {"bar": "missed, with an error in a change of 2.7% among films, against a bar of 2% and 22% for predicting no change", "least_change_taken_as_resolved": "4%"}, "mean coordination number": {"bar": "missed, with an error in a change of 13% (15% among films), against a bar of 10% and 69% for predicting no change", "least_change_taken_as_resolved": "17%"}}}, "atoms_in_the_cell": {"Hf": 33, "O": 66}, "density_g_per_cm3": 9.268, "youngs_modulus_gpa": 141.586, "mean_coordination": 6.394, "mean_bond_length_angstrom": 2.096, "formation_energy_ev_per_atom": -3.709, "bulk_modulus_gpa": 110.887, "shear_modulus_gpa": 54.998, "failures": [], "structure_from_the_learned_potential": {"cubic_cell_side_angstrom": 10.772, "positions_angstrom": {"Hf": [[6.396, 7.772, 0.058], [1.646, 2.707, 8.601], [4.532, 10.692, 0.225], [6.206, 9.03, 5.503], [5.491, 5.993, 4.981], [2.957, 0.345, 3.813], [2.158, 9.389, 9.203], [3.286, 6.553, 7.289], [7.002, 0.319, 8.605], [0.531, 3.093, 3.428], [6.912, 3.391, 7.251], [8.966, 6.346, 1.81], [2.737, 3.463, 1.05], [4.141, 0.958, 7.151], [10.581, 4.714, 6.999], [4.304, 8.54, 2.592], [8.711, 8.365, 8.15], [3.453, 3.421, 4.743], [8.068, 5.399, 9.504], [9.387, 1.338, 6.677], [7.941, 10.192, 0.991], [6.05, 4.762, 2.038], [5.268, 2.968, 10.152], [1.046, 8.793, 2.254], [9.328, 7.668, 5.11], [6.309, 1.426, 4.248], [3.452, 6.579, 0.071], [0.313, 0.74, 0.845], [0.392, 6.056, 10.247], [8.367, 2.483, 1.848], [1.18, 9.498, 6.168], [8.57, 4.599, 4.53], [9.39, 10.535, 3.878]], "O": [[10.721, 7.231, 1.238], [2.658, 7.688, 1.712], [1.035, 1.399, 9.895], [4.074, 1.877, 0.762], [4.979, 7.479, 6.34], [7.915, 0.534, 5.217], [8.72, 4.358, 7.999], [7.136, 5.869, 0.609], [9.075, 1.154, 0.406], [7.702, 8.03, 6.5], [1.481, 5.775, 6.868], [8.411, 2.936, 5.784], [9.858, 1.64, 3.111], [8.041, 8.968, 4.197], [2.645, 9.0, 3.863], [6.818, 3.275, 0.775], [0.943, 10.305, 7.947], [4.499, 4.577, 0.705], [4.32, 1.953, 3.645], [5.532, 7.793, 3.968], [6.351, 4.325, 9.009], [7.246, 5.824, 3.341], [2.351, 4.052, 3.072], [0.083, 2.617, 7.216], [9.722, 6.794, 8.967], [6.295, 0.804, 10.5], [3.933, 5.08, 5.937], [3.595, 0.164, 9.031], [6.839, 4.903, 5.861], [0.935, 2.616, 1.415], [4.212, 8.69, 10.307], [1.878, 2.039, 4.478], [9.702, 6.373, 3.643], [2.913, 10.741, 5.856], [4.753, 4.709, 3.594], [5.496, 2.301, 5.913], [3.232, 3.307, 9.698], [7.156, 7.135, 9.039], [9.792, 9.928, 1.867], [2.957, 2.544, 6.961], [7.609, 9.462, 9.796], [1.281, 9.754, 0.291], [5.253, 10.426, 4.319], [7.03, 3.174, 3.336], [10.334, 8.331, 6.744], [0.003, 8.85, 4.153], [4.092, 6.163, 9.021], [1.258, 0.106, 2.65], [10.627, 4.089, 4.981], [8.039, 1.921, 8.145], [5.533, 1.973, 8.376], [0.671, 4.439, 8.982], [9.218, 5.878, 6.037], [9.372, 4.1, 2.587], [10.592, 0.221, 5.48], [5.812, 10.326, 7.147], [7.511, 0.678, 2.559], [3.731, 10.398, 2.007], [5.953, 9.475, 1.276], [1.967, 5.241, 0.493], [8.759, 10.377, 7.746], [5.057, 6.934, 1.408], [9.485, 5.11, 0.205], [2.534, 8.432, 7.333], [1.813, 7.416, 9.735], [8.057, 8.103, 1.188]]}}, "structure_relaxed_by_dft": {"cubic_cell_side_angstrom": 10.756, "positions_angstrom": {"Hf": [[6.366, 7.76, 0.043], [1.639, 2.694, 8.577], [4.519, 10.683, 0.232], [6.205, 9.025, 5.486], [5.491, 5.984, 4.99], [2.937, 0.355, 3.802], [2.153, 9.378, 9.187], [3.301, 6.545, 7.297], [7.0, 0.318, 8.6], [0.523, 3.117, 3.415], [6.909, 3.378, 7.241], [8.95, 6.334, 1.801], [2.729, 3.45, 1.064], [4.15, 0.95, 7.141], [10.557, 4.717, 6.989], [4.311, 8.537, 2.603], [8.697, 8.34, 8.131], [3.452, 3.419, 4.75], [8.055, 5.383, 9.493], [9.385, 1.327, 6.674], [7.913, 10.162, 0.996], [6.027, 4.771, 2.038], [5.246, 2.978, 10.124], [1.042, 8.767, 2.244], [9.315, 7.664, 5.094], [6.302, 1.416, 4.224], [3.439, 6.555, 0.096], [0.291, 0.736, 0.849], [0.395, 6.037, 10.226], [8.342, 2.485, 1.834], [1.185, 9.474, 6.147], [8.553, 4.591, 4.533], [9.391, 10.534, 3.86]], "O": [[10.701, 7.22, 1.232], [2.665, 7.687, 1.709], [1.033, 1.393, 9.885], [4.068, 1.881, 0.762], [4.968, 7.477, 6.343], [7.915, 0.549, 5.206], [8.706, 4.343, 7.987], [7.12, 5.862, 0.604], [9.04, 1.144, 0.404], [7.686, 8.013, 6.477], [1.484, 5.776, 6.869], [8.419, 2.93, 5.776], [9.851, 1.642, 3.074], [8.028, 8.974, 4.181], [2.637, 8.99, 3.867], [6.795, 3.285, 0.769], [0.943, 10.301, 7.93], [4.475, 4.578, 0.717], [4.308, 1.95, 3.644], [5.528, 7.775, 3.974], [6.34, 4.318, 8.989], [7.225, 5.82, 3.347], [2.344, 4.056, 3.062], [0.089, 2.617, 7.198], [9.713, 6.761, 8.934], [6.281, 0.803, 10.493], [3.941, 5.07, 5.957], [3.595, 0.165, 9.015], [6.838, 4.883, 5.855], [0.933, 2.603, 1.412], [4.217, 8.677, 10.302], [1.867, 2.052, 4.463], [9.681, 6.36, 3.635], [2.916, 10.734, 5.84], [4.741, 4.703, 3.606], [5.494, 2.289, 5.899], [3.226, 3.301, 9.68], [7.153, 7.125, 9.019], [9.779, 9.908, 1.857], [2.965, 2.539, 6.942], [7.605, 9.442, 9.785], [1.268, 9.735, 0.288], [5.25, 10.398, 4.281], [7.021, 3.171, 3.333], [10.321, 8.319, 6.735], [0.006, 8.834, 4.141], [4.116, 6.165, 9.034], [1.239, 0.1, 2.647], [10.607, 4.098, 4.977], [8.04, 1.913, 8.129], [5.539, 1.966, 8.361], [0.669, 4.423, 8.969], [9.194, 5.882, 6.035], [9.353, 4.099, 2.577], [10.589, 0.223, 5.462], [5.817, 10.317, 7.126], [7.495, 0.676, 2.561], [3.706, 10.385, 2.004], [5.932, 9.459, 1.282], [1.95, 5.222, 0.5], [8.749, 10.352, 7.741], [5.056, 6.918, 1.424], [9.473, 5.088, 0.2], [2.534, 8.424, 7.327], [1.815, 7.4, 9.721], [8.032, 8.084, 1.185]]}}, "run_times": ["melt and quench on the learned potential PET-MAD-S 1.6 (with VASP's single points, to correct its pressure), 5 runs (101 atoms): 5,408 to 8,003 s each on 4 vCPUs (AMD EPYC, Intel Xeon).", "r²SCAN+rVV10 relaxation in VASP, 6 runs (99 to 101 atoms): 269 to 3,070 s each on 16 vCPUs (AMD EPYC, Intel Xeon).", "r²SCAN response to a field in VASP, 4 runs (101 atoms): 1,286 to 3,532 s each on 16 vCPUs (AMD EPYC, Intel Xeon).", "r²SCAN+rVV10 force constants in VASP, 4 runs (101 atoms): 771 to 1,307 s each on 16 vCPUs (AMD EPYC, Intel Xeon).", "r²SCAN+rVV10 elastic constants in VASP, with no result: 1,615 s on 16 vCPUs (AMD EPYC).", "HSE06 levels in VASP, 4 runs (101 atoms): 266 to 381 s each on 16 vCPUs (AMD EPYC, Intel Xeon).", "r²SCAN optical spectrum in VASP, 4 runs (101 atoms): 659 to 1,231 s each on 16 vCPUs (AMD EPYC, Intel Xeon).", "r²SCAN+rVV10 elastic constants in VASP, 5 runs (99 to 101 atoms): 896 to 2,340 s each on 16 vCPUs (AMD EPYC, Intel Xeon).", "melt and quench on the learned potential PET-MAD-S 1.6 (99 atoms): 3,084 s on 4 vCPUs (Intel Xeon)."]}